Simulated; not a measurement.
{"material": "Fm-3m TaC(100) on I4₁/amd YSi₂(001)", "family": "joints between two conductors", "design": {"substrate": "YSi2", "film": "TaC", "fit": 1}, "method": "One abrupt interface between two stoichiometric slabs in vacuum, at 0 K, with the film strained to the substrate. Indices are on the axes of each space group's standard setting. Each crystal was relaxed beforehand in r²SCAN+rVV10 in VASP. The learned potential PET-MAD ranked its faces and endings, and with D3 chose the arrangement, and but for magnetic metals and some other magnets set the film's thinning and inner displacements and each slab's far face, which DFT holds as they are. r²SCAN+rVV10 in our DFT code (PAW, 480 eV, dipole correction) relaxed up to 6 Å on each side of the interface, and the same atoms of each slab alone, for up to three pairs of endings. The values are those of the pair with the highest work of separation less the cost of its two cuts, which is the potential's less what the bare slabs gain in DFT.", "check_against_measurements": {"summary": "The works were compared with published values for 30 pairs. The 6 pairs of solid elements, whose values rest on estimated surface energies, were 0.27 J/m² off (root mean square), but the 24 of a metal on a carbide, nitride or boride, mostly measured as liquid drops and then raised by 28% (the median by which the solid metals' calculated surface energies exceed their liquids' measured surface tensions), were 1.3 J/m² too high on average, and their differences hardly beat predicting none (1.15 against 1.26 J/m²). The work functions of 41 faces, nearly all of elements, were 0.31 eV off, and 0.11 eV too low on average. Works between other compounds, and the distance, are unchecked. About a fifth of the library was added after this comparison: most of its magnets, ordered alloys and semimetals, every crystal of over 24 atoms, and those with Pr, Nd or a noble gas.", "properties": {"work of separation": {"bar": "missed, with an error in a change of 1.18 J/m², against a bar of 0.45 and 1.44 for predicting no change", "least_change_taken_as_resolved": "1.45 J/m²"}, "contact potential": {"bar": "missed, with an error in a change of 0.41 eV, against a bar of 0.30 and 0.82 for predicting no change", "least_change_taken_as_resolved": "0.45 eV"}}}, "warnings": ["Nothing tests how far the two crystals would react in time, or whether this interface could be grown. Other faces, endings or oxygen contents can give very different values."], "caution": "Some of these results are doubtful; see the notes after them.", "substrate": {"formula": "YSi2", "space_group": "I4_1/amd", "lattice_lengths_A": [3.953, 3.953, 14.593], "face": "(001)", "cells_in_the_ending": 1, "outer_planes_before_relaxing": "Si, Y at 1.2 Å, Si at 2.4 Å", "on_the_relaxed_bare_face": "each element's outermost atom lies at a depth of 0.0 Å for Si and 1.1 Å for Y", "bare_work_function_eV": 4.53}, "film": {"formula": "TaC", "space_group": "Fm-3m", "lattice_lengths_A": [4.455, 4.455, 4.455], "face": "(100)", "cells_in_the_ending": 1, "outer_planes_before_relaxing": "TaC, TaC at 2.2 Å", "on_the_relaxed_bare_face": "each element's outermost atom lies at a depth of 0.0 Å for C and 0.2 Å for Ta", "note": "The lattice lengths are the unstrained crystal's, and the bare levels the strained film's.", "bare_work_function_eV": 3.56}, "fit": "8 cells of TaC(100) on 5 of YSi₂(001), with [010] along [2-10], in 78.1 Å² and 156 atoms; the film is strained by −0.8% and −0.8% in the plane and +0.4% along its normal", "values": {"work_of_separation_J_per_m2": 1.43, "shortest_distance_across_A": 1.9, "contact_potential_eV": -0.97}, "standard_errors": {}, "definitions": {"work_of_separation_J_per_m2": "The energy to part the interface into two relaxed slabs, with the film still strained.", "shortest_distance_across_A": "The shortest distance between an atom of the substrate and one of the film.", "contact_potential_eV": "The film's work function less the substrate's, on the bare faces that join."}, "search": ["the learned potential PET-MAD, with D3's dispersion, relaxed 32 placings, and has a work of separation of 1.58 J/m² for this one", "YSi₂ ends, before relaxing and in one cell of its face, in Si, Y at 1.2 Å, Si at 2.4 Å", "TaC ends, before relaxing and in one cell of its face, in TaC, TaC at 2.2 Å"], "other_endings": [], "bonding": "shortest distance across 1.90 Å (C–Si, the film's atom first); contacts within 1.17 times their covalent radii and 0.7 Å of both atoms' shortest: C–Si 6.4 per nm² at 1.90–2.01 Å, Ta–Si 5.1 per nm² at 2.60–2.66 Å, C–Y 1.3 per nm² at 2.93 Å", "structure": {"cell_A": [[3.953, 7.905, 0.0], [-7.905, 3.953, 0.0], [0.0, 0.0, 40.32]], "symbols": "Si Y Si Si Y Si Si Y Si Si Y Si Si Y Si Si Y Si Si Y Si Si Y Si Si Y Si Si Y Si Si Y Si Si Y Si Si Y Si Si Y Si Si Y Si Si Y Si Si Y Si Si Y Si Si Y Si Si Y Si Ta C Ta C Ta C Ta C Ta C Ta C Ta C Ta C Ta C Ta C Ta C Ta C Ta C Ta C Ta C Ta C Ta C Ta C Ta C Ta C Ta C Ta C Ta C Ta C Ta C Ta C Ta C Ta C Ta C Ta C Ta C Ta C Ta C Ta C Ta C Ta C Ta C Ta C Ta C Ta C Ta C Ta C Ta C Ta C Ta C Ta C Ta C Ta C", "substrate_atoms": 60, "positions_from_the_learned_potential_A": [[-1.97, 3.95, 7.0], [-3.95, 5.93, 8.09], [-1.97, 3.95, 9.28], [-1.97, 5.93, 10.53], [-3.95, 3.95, 11.72], [-1.98, 5.93, 12.84], [-3.95, 5.93, 14.09], [-1.97, 3.95, 15.25], [-4.06, 5.97, 16.44], [-4.19, 4.0, 17.69], [-1.91, 5.82, 18.5], [-0.28, 7.56, 20.18], [-1.97, 7.9, 7.0], [-3.95, 9.88, 8.09], [-1.97, 7.9, 9.28], [-1.97, 9.88, 10.53], [-3.95, 7.9, 11.72], [-1.98, 9.88, 12.84], [-3.95, 9.88, 14.09], [-1.96, 7.89, 15.26], [-3.9, 9.84, 16.47], [-3.96, 7.89, 17.84], [-1.91, 9.83, 19.22], [-3.51, 3.87, 20.09], [-5.93, 3.95, 7.0], [0.0, 1.97, 8.09], [-5.93, 3.95, 9.28], [-5.93, 5.93, 10.53], [-3.95, 11.86, 11.72], [-5.93, 5.93, 12.84], [0.0, 1.98, 14.09], [-5.96, 3.95, 15.16], [0.08, 1.87, 16.44], [-3.96, 11.76, 17.85], [-6.28, 5.69, 19.39], [-3.8, 6.85, 20.29], [-5.93, 7.9, 7.0], [0.0, 5.93, 8.09], [-5.93, 7.9, 9.28], [1.98, 5.93, 10.53], [-0.0, 3.95, 11.72], [1.98, 5.93, 12.84], [0.0, 5.93, 14.09], [-5.92, 7.92, 15.2], [0.07, 5.91, 16.41], [0.1, 3.86, 17.65], [1.94, 5.84, 18.72], [2.41, 8.14, 20.39], [1.98, 7.9, 7.0], [0.0, 9.88, 8.09], [1.98, 7.9, 9.28], [-1.97, 1.97, 10.53], [-0.0, 7.9, 11.72], [-1.98, 1.98, 12.84], [-3.95, 1.98, 14.09], [1.98, 7.91, 15.27], [-0.12, 9.94, 16.42], [-0.0, 7.94, 17.65], [-2.03, 2.11, 18.47], [0.05, 4.18, 20.21], [-3.79, 6.38, 33.09], [-2.8, 8.35, 33.32], [-5.77, 7.36, 30.95], [-3.8, 6.37, 31.03], [-3.79, 6.37, 28.78], [-4.78, 4.4, 28.78], [-5.78, 7.36, 26.56], [-3.8, 6.37, 26.57], [-3.83, 6.36, 24.35], [-5.78, 7.36, 24.3], [-5.76, 7.43, 22.09], [-3.78, 6.37, 22.18], [-1.81, 10.33, 33.09], [-4.78, 4.4, 33.32], [-3.8, 11.31, 30.95], [-1.82, 10.33, 31.03], [-1.82, 10.32, 28.78], [-2.81, 8.35, 28.78], [-3.79, 11.32, 26.54], [-1.82, 10.32, 26.54], [-1.8, 10.32, 24.3], [-3.8, 11.32, 24.31], [-3.75, 11.26, 22.18], [-1.84, 10.3, 21.92], [-2.8, 3.41, 33.09], [-1.81, 5.39, 33.32], [-4.78, 4.4, 30.95], [-2.81, 3.41, 31.03], [-2.81, 3.41, 28.78], [0.16, 9.34, 28.78], [-4.78, 4.39, 26.56], [-2.81, 3.41, 26.54], [-2.81, 3.39, 24.3], [-4.79, 4.39, 24.35], [-4.85, 4.39, 22.22], [-2.82, 3.44, 22.0], [0.16, 4.4, 33.09], [1.15, 6.37, 33.32], [-1.82, 5.38, 30.95], [0.16, 4.4, 31.03], [0.16, 4.4, 28.78], [-0.83, 2.42, 28.78], [-1.82, 5.38, 26.56], [0.16, 4.4, 26.55], [0.16, 4.37, 24.33], [-1.82, 5.39, 24.32], [-1.84, 5.38, 22.19], [0.14, 4.42, 22.14], [-0.83, 7.37, 33.09], [0.16, 9.34, 33.32], [-2.81, 8.35, 30.95], [-0.83, 7.36, 31.03], [-0.83, 7.36, 28.78], [-1.82, 5.38, 28.78], [-2.81, 8.35, 26.56], [-0.83, 7.36, 26.55], [-0.82, 7.39, 24.31], [-2.81, 8.33, 24.35], [-2.82, 8.39, 22.23], [-0.81, 7.34, 22.08], [2.14, 8.35, 33.09], [-0.83, 2.42, 33.32], [0.16, 9.34, 30.95], [2.13, 8.35, 31.03], [2.13, 8.35, 28.78], [1.15, 6.37, 28.78], [0.16, 9.34, 26.55], [2.13, 8.35, 26.58], [2.13, 8.37, 24.38], [0.16, 9.34, 24.28], [0.14, 9.4, 22.08], [2.13, 8.36, 22.24], [-6.76, 5.39, 33.09], [-5.77, 7.36, 33.32], [-0.83, 2.42, 30.95], [-6.76, 5.39, 31.03], [-6.76, 5.38, 28.78], [-3.79, 11.31, 28.78], [-0.82, 2.42, 26.55], [-6.76, 5.38, 26.53], [-6.77, 5.41, 24.27], [-0.84, 2.42, 24.27], [-0.79, 2.39, 22.05], [-6.73, 5.39, 21.94], [-4.78, 9.34, 33.09], [-3.79, 11.32, 33.32], [1.15, 6.37, 30.95], [-4.78, 9.34, 31.03], [-4.78, 9.34, 28.78], [-5.77, 7.36, 28.78], [1.15, 6.38, 26.56], [-4.79, 9.34, 26.57], [-4.78, 9.32, 24.36], [1.14, 6.37, 24.33], [1.2, 6.36, 22.2], [-4.77, 9.35, 22.08]], "relaxed_positions_A": [[-1.97, 3.95, 7.0], [-3.95, 5.93, 8.09], [-1.97, 3.95, 9.28], [-1.97, 5.93, 10.53], [-3.95, 3.95, 11.72], [-1.98, 5.93, 12.84], [-3.95, 5.93, 14.09], [-1.97, 3.95, 15.23], [-4.02, 5.96, 16.47], [-4.11, 3.97, 17.73], [-1.91, 5.79, 18.54], [-0.35, 7.54, 20.27], [-1.97, 7.9, 7.0], [-3.95, 9.88, 8.09], [-1.97, 7.9, 9.28], [-1.97, 9.88, 10.53], [-3.95, 7.9, 11.72], [-1.98, 9.88, 12.84], [-3.95, 9.88, 14.09], [-1.98, 7.89, 15.26], [-3.89, 9.88, 16.51], [-3.94, 7.91, 17.84], [-1.9, 9.83, 19.15], [-3.31, 3.77, 20.28], [-5.93, 3.95, 7.0], [0.0, 1.97, 8.09], [-5.93, 3.95, 9.28], [-5.93, 5.93, 10.53], [-3.95, 11.86, 11.72], [-5.93, 5.93, 12.84], [0.0, 1.98, 14.09], [-5.94, 3.95, 15.22], [0.07, 1.88, 16.44], [-3.88, 11.8, 17.89], [-6.0, 5.96, 18.99], [-3.71, 7.1, 20.32], [-5.93, 7.9, 7.0], [0.0, 5.93, 8.09], [-5.93, 7.9, 9.28], [1.98, 5.93, 10.53], [0.0, 3.95, 11.72], [1.98, 5.93, 12.84], [0.0, 5.93, 14.09], [-5.91, 7.92, 15.22], [0.04, 5.94, 16.42], [0.07, 3.9, 17.6], [1.92, 5.92, 18.71], [2.44, 8.16, 20.43], [1.98, 7.9, 7.0], [0.0, 9.88, 8.09], [1.98, 7.9, 9.28], [-1.97, 1.97, 10.53], [0.0, 7.9, 11.72], [-1.98, 1.98, 12.84], [-3.95, 1.98, 14.09], [1.98, 7.91, 15.24], [-0.1, 9.92, 16.42], [-0.02, 7.94, 17.68], [-2.0, 2.07, 18.45], [0.09, 4.22, 20.25], [-3.77, 6.46, 33.22], [-2.79, 8.43, 33.45], [-5.75, 7.44, 31.08], [-3.78, 6.45, 31.16], [-3.78, 6.45, 28.91], [-4.77, 4.47, 28.91], [-5.77, 7.44, 26.64], [-3.78, 6.44, 26.67], [-3.79, 6.5, 24.41], [-5.76, 7.44, 24.38], [-5.73, 7.45, 22.15], [-3.76, 6.45, 22.22], [-1.8, 10.41, 33.22], [-4.76, 4.48, 33.45], [-3.78, 11.39, 31.08], [-1.8, 10.4, 31.16], [-1.8, 10.4, 28.91], [-2.79, 8.43, 28.91], [-3.78, 11.4, 26.59], [-1.8, 10.41, 26.68], [-1.77, 10.36, 24.45], [-3.78, 11.4, 24.41], [-3.75, 11.36, 22.31], [-1.82, 10.39, 22.03], [-2.79, 3.49, 33.22], [-1.8, 5.46, 33.45], [-4.77, 4.47, 31.08], [-2.79, 3.49, 31.16], [-2.79, 3.49, 28.91], [0.18, 9.41, 28.91], [-4.76, 4.46, 26.59], [-2.79, 3.48, 26.66], [-2.76, 3.45, 24.38], [-4.77, 4.48, 24.41], [-4.86, 4.45, 22.29], [-2.78, 3.5, 22.17], [0.18, 4.48, 33.22], [1.17, 6.45, 33.45], [-1.8, 5.46, 31.08], [0.17, 4.47, 31.16], [0.18, 4.47, 28.91], [-0.81, 2.5, 28.91], [-1.79, 5.45, 26.59], [0.18, 4.48, 26.67], [0.16, 4.43, 24.44], [-1.81, 5.47, 24.37], [-1.83, 5.48, 22.26], [0.16, 4.47, 22.2], [-0.81, 7.44, 33.22], [0.18, 9.42, 33.45], [-2.79, 8.43, 31.08], [-0.81, 7.44, 31.16], [-0.81, 7.44, 28.91], [-1.8, 5.46, 28.91], [-2.79, 8.43, 26.64], [-0.81, 7.44, 26.66], [-0.82, 7.47, 24.41], [-2.78, 8.42, 24.45], [-2.82, 8.5, 22.31], [-0.8, 7.41, 22.18], [2.16, 8.43, 33.22], [-0.81, 2.5, 33.45], [0.17, 9.42, 31.08], [2.15, 8.43, 31.16], [2.15, 8.43, 28.91], [1.16, 6.45, 28.91], [0.17, 9.42, 26.67], [2.15, 8.43, 26.67], [2.13, 8.49, 24.41], [0.18, 9.42, 24.37], [0.14, 9.46, 22.04], [2.13, 8.42, 22.28], [-6.74, 5.47, 33.22], [-5.75, 7.44, 33.45], [-0.81, 2.5, 31.08], [-6.74, 5.46, 31.16], [-6.74, 5.46, 28.91], [-3.78, 11.39, 28.91], [-0.81, 2.5, 26.66], [-6.74, 5.46, 26.67], [-6.76, 5.53, 24.43], [-0.82, 2.5, 24.34], [-0.74, 2.42, 22.02], [-6.72, 5.46, 22.05], [-4.76, 9.42, 33.22], [-3.77, 11.39, 33.45], [1.16, 6.45, 31.08], [-4.77, 9.42, 31.16], [-4.77, 9.41, 28.91], [-5.75, 7.44, 28.91], [1.16, 6.45, 26.62], [-4.77, 9.42, 26.69], [-4.76, 9.36, 24.47], [1.17, 6.45, 24.42], [1.24, 6.41, 22.3], [-4.77, 9.41, 22.19]], "largest_force_eV_per_A": 0.072}, "notes_on_the_results": {"warnings": ["The joined cell has rearranged, moving an atom of Si in YSi₂ by 1.6 Å, and another search could end elsewhere."]}, "run_times": ["structure search with the learned potential PET-MAD and D3 (156 atoms): 250 s on 16 vCPUs (AMD EPYC).", "r²SCAN+rVV10 relaxation of a slab in our DFT code, 3 runs (60 to 156 atoms): 32 to 400 s each on 16 vCPUs (AMD EPYC).", "r²SCAN+rVV10 single point of a slab in our DFT code, 3 runs (60 to 156 atoms): 37 to 596 s each on 16 vCPUs (AMD EPYC, Intel Xeon)."]}